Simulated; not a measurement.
{"formula": "Sc2GeO5", "space_group": "C2/c", "property": "shifts of the vibrations at Γ with pressure", "method": {"name": "harmonic modes at Γ, from force constants by perturbation theory in r²SCAN, in cells with 2% less and more volume, with the shape and atoms relaxed", "program": "The DFT code, with our own scripts for the modes and their slopes", "known_error": "In our tests on 14 insulators without moments, half of 62 measured slopes, all under 10 cm⁻¹ per GPa, were met within 0.4, and nine in ten within 1.1."}, "notes": ["A Grüneisen parameter is −d ln ν/d ln V, and a slope is that times the frequency over the bulk modulus, both at zero pressure and 0 K.", "In our tests, two codes' Grüneisen parameters differed by up to 0.15 for lines above 170 cm⁻¹, and mostly by up to 0.4 for those from 90 to 150, and none under 90 was compared. For a line near 90 cm⁻¹ that pressure softens fast, they were −5.9 and −4.4.", "Polar modes are taken at their transverse frequencies.", "The cell's angles change too, so the axes' changes needn't add up to the volume's.", "Wavevectors q are in the reciprocal axes of the conventional cell.", "The remaining notes are on the crystal's structure and ground state.", "A crystal with this formula and space group has been made, but this one began from another, predicted structure, and needn't have the same arrangement of atoms.", "The gap in r²SCAN is typically 20 to 30% too narrow, by our tests."], "caution": "Some of these results are doubtful; see the notes after them.", "structure": {"cell": {"a": 13.959, "b": 6.533, "c": 10.139, "beta": 120.41}, "sites": [["Sc", "8f", 0.0476, 0.2521, -0.0041], ["Sc", "8f", 0.1384, 0.3808, 0.3477], ["Ge", "8f", 0.1824, 0.1022, 0.8117], ["O", "8f", 0.0108, 0.4025, 0.3894], ["O", "8f", 0.0748, 0.0344, 0.6302], ["O", "8f", 0.131, 0.3058, 0.8701], ["O", "8f", 0.1981, 0.3346, 0.1933], ["O", "8f", 0.2028, 0.0902, 0.4412]], "relaxed_in": "r²SCAN", "starting_structure": "a calculated one from the Alexandria database"}, "values": {"highest_mode_slope_cm-1_per_GPa": 4.6, "highest_mode_gruneisen_parameter": 0.68, "least_gruneisen_parameter_of_modes_from_50_cm-1": null, "modes": [{"frequency_cm-1": 67, "symmetry": "Bu", "allowed_in": "infrared", "gruneisen_parameter": 32.4, "slope_cm-1_per_GPa": 17.3, "kinetic_energy_and_motion": "Sc 49%, O 48%"}, {"frequency_cm-1": 88, "symmetry": "Bg", "allowed_in": "Raman", "gruneisen_parameter": 11.3, "slope_cm-1_per_GPa": 8.0, "kinetic_energy_and_motion": "Sc 49%, O 34%, Ge 17%"}, {"frequency_cm-1": 102, "symmetry": "Ag", "allowed_in": "Raman", "gruneisen_parameter": 5.7, "slope_cm-1_per_GPa": 4.6, "kinetic_energy_and_motion": "Sc 53%, O 29%, Ge 19%"}, {"frequency_cm-1": 109, "symmetry": "Bu", "allowed_in": "infrared", "gruneisen_parameter": -0.7, "slope_cm-1_per_GPa": -0.6, "kinetic_energy_and_motion": "Ge 36%, Sc 32%, O 32%"}, {"frequency_cm-1": 117, "symmetry": "Bg", "allowed_in": "Raman", "gruneisen_parameter": null, "slope_cm-1_per_GPa": null, "kinetic_energy_and_motion": "O 62%, Ge 28%"}, {"frequency_cm-1": 121, "symmetry": "Bu", "allowed_in": "infrared", "gruneisen_parameter": -0.7, "slope_cm-1_per_GPa": -0.7, "kinetic_energy_and_motion": "O 58%, Sc 42%"}, {"frequency_cm-1": 121, "symmetry": "Au", "allowed_in": "infrared", "gruneisen_parameter": 3.7, "slope_cm-1_per_GPa": 3.6, "kinetic_energy_and_motion": "Sc 60%, O 25%, Ge 15%"}, {"frequency_cm-1": 135, "symmetry": "Ag", "allowed_in": "Raman", "gruneisen_parameter": -0.6, "slope_cm-1_per_GPa": -0.6, "kinetic_energy_and_motion": "O 47%, Ge 39%; shifts GeO₄ groups"}, {"frequency_cm-1": 142, "symmetry": "Au", "allowed_in": "infrared", "gruneisen_parameter": 0.9, "slope_cm-1_per_GPa": 1.0, "kinetic_energy_and_motion": "Sc 66%, O 26%"}, {"frequency_cm-1": 151, "symmetry": "Bu", "allowed_in": "infrared", "gruneisen_parameter": -0.7, "slope_cm-1_per_GPa": -0.8, "kinetic_energy_and_motion": "O 71%, Ge 15%; turns GeO₄ groups"}, {"frequency_cm-1": 152, "symmetry": "Au", "allowed_in": "infrared", "gruneisen_parameter": 0.7, "slope_cm-1_per_GPa": 0.8, "kinetic_energy_and_motion": "Ge 44%, O 28%, Sc 28%; shifts GeO₄ groups"}, {"frequency_cm-1": 153, "symmetry": "Bg", "allowed_in": "Raman", "gruneisen_parameter": -0.3, "slope_cm-1_per_GPa": -0.4, "kinetic_energy_and_motion": "Sc 39%, Ge 35%, O 26%"}, {"frequency_cm-1": 156, "symmetry": "Ag", "allowed_in": "Raman", "gruneisen_parameter": -1.1, "slope_cm-1_per_GPa": -1.4, "kinetic_energy_and_motion": "Sc 55%, O 36%"}, {"frequency_cm-1": 167, "symmetry": "Ag", "allowed_in": "Raman", "gruneisen_parameter": null, "slope_cm-1_per_GPa": null, "kinetic_energy_and_motion": "O 44%, Sc 37%, Ge 19%"}, {"frequency_cm-1": 171, "symmetry": "Au", "allowed_in": "infrared", "gruneisen_parameter": -0.57, "slope_cm-1_per_GPa": -0.8, "kinetic_energy_and_motion": "O 60%, Sc 25%, Ge 15%"}, {"frequency_cm-1": 174, "symmetry": "Bg", "allowed_in": "Raman", "gruneisen_parameter": -0.36, "slope_cm-1_per_GPa": -0.5, "kinetic_energy_and_motion": "O 57%, Sc 29%"}, {"frequency_cm-1": 179, "symmetry": "Bg", "allowed_in": "Raman", "gruneisen_parameter": 0.12, "slope_cm-1_per_GPa": 0.2, "kinetic_energy_and_motion": "O 40%, Sc 39%, Ge 22%"}, {"frequency_cm-1": 184, "symmetry": "Ag", "allowed_in": "Raman", "gruneisen_parameter": 0.02, "slope_cm-1_per_GPa": 0.0, "kinetic_energy_and_motion": "Ge 52%, O 30%, Sc 18%; shifts GeO₄ groups"}, {"frequency_cm-1": 185, "symmetry": "Bu", "allowed_in": "infrared", "gruneisen_parameter": -0.15, "slope_cm-1_per_GPa": -0.2, "kinetic_energy_and_motion": "O 46%, Sc 41%"}, {"frequency_cm-1": 196, "symmetry": "Au", "allowed_in": "infrared", "gruneisen_parameter": -0.1, "slope_cm-1_per_GPa": -0.1, "kinetic_energy_and_motion": "O 72%"}, {"frequency_cm-1": 208, "symmetry": "Bg", "allowed_in": "Raman", "gruneisen_parameter": -0.41, "slope_cm-1_per_GPa": -0.7, "kinetic_energy_and_motion": "O 55%, Sc 31%"}, {"frequency_cm-1": 209, "symmetry": "Au", "allowed_in": "infrared", "gruneisen_parameter": -0.31, "slope_cm-1_per_GPa": -0.5, "kinetic_energy_and_motion": "O 66%, Sc 19%"}, {"frequency_cm-1": 213, "symmetry": "Bg", "allowed_in": "Raman", "gruneisen_parameter": 0.42, "slope_cm-1_per_GPa": 0.7, "kinetic_energy_and_motion": "Sc 49%, O 46%"}, {"frequency_cm-1": 214, "symmetry": "Bu", "allowed_in": "infrared", "gruneisen_parameter": 0.06, "slope_cm-1_per_GPa": 0.1, "kinetic_energy_and_motion": "O 54%, Sc 38%"}, {"frequency_cm-1": 218, "symmetry": "Ag", "allowed_in": "Raman", "gruneisen_parameter": 0.36, "slope_cm-1_per_GPa": 0.6, "kinetic_energy_and_motion": "O 67%, Sc 30%"}, {"frequency_cm-1": 222, "symmetry": "Ag", "allowed_in": "Raman", "gruneisen_parameter": 0.13, "slope_cm-1_per_GPa": 0.2, "kinetic_energy_and_motion": "O 48%, Ge 29%, Sc 23%"}, {"frequency_cm-1": 225, "symmetry": "Bg", "allowed_in": "Raman", "gruneisen_parameter": 0.85, "slope_cm-1_per_GPa": 1.5, "kinetic_energy_and_motion": "Sc 52%, O 30%, Ge 18%"}, {"frequency_cm-1": 230, "symmetry": "Ag", "allowed_in": "Raman", "gruneisen_parameter": 1.38, "slope_cm-1_per_GPa": 2.5, "kinetic_energy_and_motion": "Sc 52%, O 46%"}, {"frequency_cm-1": 235, "symmetry": "Au", "allowed_in": "infrared", "gruneisen_parameter": 1.56, "slope_cm-1_per_GPa": 2.9, "kinetic_energy_and_motion": "O 50%, Sc 37%"}, {"frequency_cm-1": 237, "symmetry": "Bu", "allowed_in": "infrared", "gruneisen_parameter": 0.99, "slope_cm-1_per_GPa": 1.9, "kinetic_energy_and_motion": "O 63%, Sc 27%"}, {"frequency_cm-1": 250, "symmetry": "Au", "allowed_in": "infrared", "gruneisen_parameter": -0.19, "slope_cm-1_per_GPa": -0.4, "kinetic_energy_and_motion": "O 56%, Sc 31%"}, {"frequency_cm-1": 255, "symmetry": "Au", "allowed_in": "infrared", "gruneisen_parameter": 1.09, "slope_cm-1_per_GPa": 2.2, "kinetic_energy_and_motion": "O 53%, Sc 32%"}, {"frequency_cm-1": 259, "symmetry": "Bg", "allowed_in": "Raman", "gruneisen_parameter": 0.85, "slope_cm-1_per_GPa": 1.8, "kinetic_energy_and_motion": "O 49%, Ge 32%, Sc 19%"}, {"frequency_cm-1": 270, "symmetry": "Ag", "allowed_in": "Raman", "gruneisen_parameter": 0.85, "slope_cm-1_per_GPa": 1.9, "kinetic_energy_and_motion": "O 72%, Sc 28%"}, {"frequency_cm-1": 275, "symmetry": "Bu", "allowed_in": "infrared", "gruneisen_parameter": 0.75, "slope_cm-1_per_GPa": 1.6, "kinetic_energy_and_motion": "O 56%, Sc 31%"}, {"frequency_cm-1": 278, "symmetry": "Bg", "allowed_in": "Raman", "gruneisen_parameter": 0.56, "slope_cm-1_per_GPa": 1.2, "kinetic_energy_and_motion": "O 51%, Sc 43%"}, {"frequency_cm-1": 284, "symmetry": "Au", "allowed_in": "infrared", "gruneisen_parameter": 1.48, "slope_cm-1_per_GPa": 3.4, "kinetic_energy_and_motion": "O 57%, Ge 26%, Sc 18%"}, {"frequency_cm-1": 293, "symmetry": "Ag", "allowed_in": "Raman", "gruneisen_parameter": 0.96, "slope_cm-1_per_GPa": 2.3, "kinetic_energy_and_motion": "O 58%, Sc 37%"}, {"frequency_cm-1": 295, "symmetry": "Bu", "allowed_in": "infrared", "gruneisen_parameter": -0.02, "slope_cm-1_per_GPa": -0.1, "kinetic_energy_and_motion": "O 69%, Ge 19%; bends GeO₄ groups"}, {"frequency_cm-1": 312, "symmetry": "Bg", "allowed_in": "Raman", "gruneisen_parameter": 1.38, "slope_cm-1_per_GPa": 3.4, "kinetic_energy_and_motion": "O 50%, Sc 45%"}, {"frequency_cm-1": 318, "symmetry": "Au", "allowed_in": "infrared", "gruneisen_parameter": 0.79, "slope_cm-1_per_GPa": 2.0, "kinetic_energy_and_motion": "O 62%, Sc 32%"}, {"frequency_cm-1": 319, "symmetry": "Bu", "allowed_in": "infrared", "gruneisen_parameter": 1.23, "slope_cm-1_per_GPa": 3.1, "kinetic_energy_and_motion": "O 45%, Sc 31%, Ge 24%"}, {"frequency_cm-1": 325, "symmetry": "Bg", "allowed_in": "Raman", "gruneisen_parameter": 1.12, "slope_cm-1_per_GPa": 2.9, "kinetic_energy_and_motion": "O 79%; stretches Sc–O"}, {"frequency_cm-1": 329, "symmetry": "Ag", "allowed_in": "Raman", "gruneisen_parameter": 1.06, "slope_cm-1_per_GPa": 2.8, "kinetic_energy_and_motion": "O 47%, Sc 30%, Ge 24%"}, {"frequency_cm-1": 338, "symmetry": "Bg", "allowed_in": "Raman", "gruneisen_parameter": 1.38, "slope_cm-1_per_GPa": 3.7, "kinetic_energy_and_motion": "O 73%, Sc 20%"}, {"frequency_cm-1": 343, "symmetry": "Au", "allowed_in": "infrared", "gruneisen_parameter": 1.18, "slope_cm-1_per_GPa": 3.2, "kinetic_energy_and_motion": "Sc 50%, O 43%"}, {"frequency_cm-1": 343, "symmetry": "Ag", "allowed_in": "Raman", "gruneisen_parameter": 1.48, "slope_cm-1_per_GPa": 4.1, "kinetic_energy_and_motion": "O 49%, Sc 44%"}, {"frequency_cm-1": 344, "symmetry": "Bu", "allowed_in": "infrared", "gruneisen_parameter": 1.05, "slope_cm-1_per_GPa": 2.9, "kinetic_energy_and_motion": "Sc 52%, O 35%"}, {"frequency_cm-1": 351, "symmetry": "Ag", "allowed_in": "Raman", "gruneisen_parameter": 0.97, "slope_cm-1_per_GPa": 2.7, "kinetic_energy_and_motion": "Sc 47%, O 37%, Ge 16%"}, {"frequency_cm-1": 372, "symmetry": "Bg", "allowed_in": "Raman", "gruneisen_parameter": 0.95, "slope_cm-1_per_GPa": 2.8, "kinetic_energy_and_motion": "Sc 52%, O 38%; stretches Sc–O"}, {"frequency_cm-1": 373, "symmetry": "Bu", "allowed_in": "infrared", "gruneisen_parameter": 1.29, "slope_cm-1_per_GPa": 3.9, "kinetic_energy_and_motion": "Sc 48%, O 47%; stretches Sc–O"}, {"frequency_cm-1": 378, "symmetry": "Au", "allowed_in": "infrared", "gruneisen_parameter": 1.67, "slope_cm-1_per_GPa": 5.0, "kinetic_energy_and_motion": "O 51%, Sc 44%; stretches Sc–O"}, {"frequency_cm-1": 385, "symmetry": "Ag", "allowed_in": "Raman", "gruneisen_parameter": 1.49, "slope_cm-1_per_GPa": 4.6, "kinetic_energy_and_motion": "O 79%; stretches Sc–O"}, {"frequency_cm-1": 393, "symmetry": "Bu", "allowed_in": "infrared", "gruneisen_parameter": 1.07, "slope_cm-1_per_GPa": 3.4, "kinetic_energy_and_motion": "O 53%, Sc 46%; stretches Sc–O"}, {"frequency_cm-1": 401, "symmetry": "Ag", "allowed_in": "Raman", "gruneisen_parameter": 0.99, "slope_cm-1_per_GPa": 3.2, "kinetic_energy_and_motion": "O 53%, Sc 44%; stretches Sc–O"}, {"frequency_cm-1": 411, "symmetry": "Au", "allowed_in": "infrared", "gruneisen_parameter": 0.84, "slope_cm-1_per_GPa": 2.8, "kinetic_energy_and_motion": "O 74%, Sc 26%; stretches Sc–O"}, {"frequency_cm-1": 412, "symmetry": "Bg", "allowed_in": "Raman", "gruneisen_parameter": 1.16, "slope_cm-1_per_GPa": 3.8, "kinetic_energy_and_motion": "O 51%, Sc 40%; stretches Sc–O"}, {"frequency_cm-1": 413, "symmetry": "Bu", "allowed_in": "infrared", "gruneisen_parameter": 1.42, "slope_cm-1_per_GPa": 4.7, "kinetic_energy_and_motion": "O 68%, Sc 18%; stretches Sc–O"}, {"frequency_cm-1": 417, "symmetry": "Ag", "allowed_in": "Raman", "gruneisen_parameter": 1.1, "slope_cm-1_per_GPa": 3.7, "kinetic_energy_and_motion": "O 84%, Sc 16%; stretches Sc–O"}, {"frequency_cm-1": 425, "symmetry": "Bu", "allowed_in": "infrared", "gruneisen_parameter": 0.6, "slope_cm-1_per_GPa": 2.0, "kinetic_energy_and_motion": "O 73%, Sc 18%; bends GeO₄ groups"}, {"frequency_cm-1": 436, "symmetry": "Bg", "allowed_in": "Raman", "gruneisen_parameter": 0.84, "slope_cm-1_per_GPa": 2.9, "kinetic_energy_and_motion": "O 84%; bends GeO₄ groups"}, {"frequency_cm-1": 442, "symmetry": "Bg", "allowed_in": "Raman", "gruneisen_parameter": 1.42, "slope_cm-1_per_GPa": 5.0, "kinetic_energy_and_motion": "O 72%, Sc 20%; stretches Sc–O"}, {"frequency_cm-1": 447, "symmetry": "Au", "allowed_in": "infrared", "gruneisen_parameter": 0.95, "slope_cm-1_per_GPa": 3.4, "kinetic_energy_and_motion": "O 83%; bends GeO₄ groups"}, {"frequency_cm-1": 456, "symmetry": "Au", "allowed_in": "infrared", "gruneisen_parameter": 0.7, "slope_cm-1_per_GPa": 2.6, "kinetic_energy_and_motion": "O 64%, Sc 20%, Ge 16%; bends GeO₄ groups"}, {"frequency_cm-1": 464, "symmetry": "Ag", "allowed_in": "Raman", "gruneisen_parameter": 0.91, "slope_cm-1_per_GPa": 3.4, "kinetic_energy_and_motion": "O 76%, Sc 17%; bends GeO₄ groups"}, {"frequency_cm-1": 473, "symmetry": "Bg", "allowed_in": "Raman", "gruneisen_parameter": 0.97, "slope_cm-1_per_GPa": 3.7, "kinetic_energy_and_motion": "O 71%, Sc 21%; bends GeO₄ groups"}, {"frequency_cm-1": 473, "symmetry": "Ag", "allowed_in": "Raman", "gruneisen_parameter": 1.19, "slope_cm-1_per_GPa": 4.5, "kinetic_energy_and_motion": "O 73%, Sc 17%; bends GeO₄ groups"}, {"frequency_cm-1": 475, "symmetry": "Au", "allowed_in": "infrared", "gruneisen_parameter": 1.29, "slope_cm-1_per_GPa": 4.9, "kinetic_energy_and_motion": "O 74%, Sc 19%; stretches Sc–O"}, {"frequency_cm-1": 484, "symmetry": "Bu", "allowed_in": "infrared", "gruneisen_parameter": 1.13, "slope_cm-1_per_GPa": 4.4, "kinetic_energy_and_motion": "O 76%, Sc 16%; bends GeO₄ groups"}, {"frequency_cm-1": 492, "symmetry": "Ag", "allowed_in": "Raman", "gruneisen_parameter": 0.85, "slope_cm-1_per_GPa": 3.3, "kinetic_energy_and_motion": "O 73%, Sc 19%; bends GeO₄ groups"}, {"frequency_cm-1": 525, "symmetry": "Bg", "allowed_in": "Raman", "gruneisen_parameter": 0.79, "slope_cm-1_per_GPa": 3.3, "kinetic_energy_and_motion": "O 84%; bends GeO₄ groups"}, {"frequency_cm-1": 531, "symmetry": "Bu", "allowed_in": "infrared", "gruneisen_parameter": 0.93, "slope_cm-1_per_GPa": 3.9, "kinetic_energy_and_motion": "O 96%; bends GeO₄ groups"}, {"frequency_cm-1": 556, "symmetry": "Au", "allowed_in": "infrared", "gruneisen_parameter": 1.08, "slope_cm-1_per_GPa": 4.8, "kinetic_energy_and_motion": "O 83%; bends GeO₄ groups"}, {"frequency_cm-1": 598, "symmetry": "Bu", "allowed_in": "infrared", "gruneisen_parameter": 0.78, "slope_cm-1_per_GPa": 3.7, "kinetic_energy_and_motion": "O 89%; stretches Sc–O"}, {"frequency_cm-1": 616, "symmetry": "Bg", "allowed_in": "Raman", "gruneisen_parameter": 1.0, "slope_cm-1_per_GPa": 4.9, "kinetic_energy_and_motion": "O 89%; stretches Sc–O"}, {"frequency_cm-1": 652, "symmetry": "Ag", "allowed_in": "Raman", "gruneisen_parameter": 0.77, "slope_cm-1_per_GPa": 4.0, "kinetic_energy_and_motion": "O 93%; stretches Sc–O"}, {"frequency_cm-1": 655, "symmetry": "Au", "allowed_in": "infrared", "gruneisen_parameter": 0.64, "slope_cm-1_per_GPa": 3.4, "kinetic_energy_and_motion": "O 86%; stretches Sc–O"}, {"frequency_cm-1": 729, "symmetry": "Bu", "allowed_in": "infrared", "gruneisen_parameter": 1.03, "slope_cm-1_per_GPa": 6.0, "kinetic_energy_and_motion": "O 85%, Ge 15%; stretches Ge–O antisymmetrically"}, {"frequency_cm-1": 738, "symmetry": "Au", "allowed_in": "infrared", "gruneisen_parameter": 0.83, "slope_cm-1_per_GPa": 4.9, "kinetic_energy_and_motion": "O 83%, Ge 17%; stretches Ge–O antisymmetrically"}, {"frequency_cm-1": 744, "symmetry": "Bu", "allowed_in": "infrared", "gruneisen_parameter": 0.8, "slope_cm-1_per_GPa": 4.8, "kinetic_energy_and_motion": "O 83%, Ge 17%; stretches Ge–O antisymmetrically"}, {"frequency_cm-1": 767, "symmetry": "Au", "allowed_in": "infrared", "gruneisen_parameter": 0.89, "slope_cm-1_per_GPa": 5.5, "kinetic_energy_and_motion": "O 85%; stretches Ge–O antisymmetrically"}, {"frequency_cm-1": 773, "symmetry": "Ag", "allowed_in": "Raman", "gruneisen_parameter": 1.02, "slope_cm-1_per_GPa": 6.3, "kinetic_energy_and_motion": "O 88%; stretches Ge–O antisymmetrically"}, {"frequency_cm-1": 775, "symmetry": "Bg", "allowed_in": "Raman", "gruneisen_parameter": 1.03, "slope_cm-1_per_GPa": 6.4, "kinetic_energy_and_motion": "O 89%; stretches Ge–O antisymmetrically"}, {"frequency_cm-1": 782, "symmetry": "Ag", "allowed_in": "Raman", "gruneisen_parameter": 1.05, "slope_cm-1_per_GPa": 6.6, "kinetic_energy_and_motion": "O 88%; stretches Ge–O antisymmetrically"}, {"frequency_cm-1": 786, "symmetry": "Au", "allowed_in": "infrared", "gruneisen_parameter": 0.92, "slope_cm-1_per_GPa": 5.8, "kinetic_energy_and_motion": "O 88%; stretches Ge–O antisymmetrically"}, {"frequency_cm-1": 810, "symmetry": "Bu", "allowed_in": "infrared", "gruneisen_parameter": 0.83, "slope_cm-1_per_GPa": 5.4, "kinetic_energy_and_motion": "O 91%; stretches Ge–O antisymmetrically"}, {"frequency_cm-1": 819, "symmetry": "Bu", "allowed_in": "infrared", "gruneisen_parameter": 0.92, "slope_cm-1_per_GPa": 6.0, "kinetic_energy_and_motion": "O 97%; stretches Ge–O"}, {"frequency_cm-1": 822, "symmetry": "Bg", "allowed_in": "Raman", "gruneisen_parameter": 0.86, "slope_cm-1_per_GPa": 5.7, "kinetic_energy_and_motion": "O 91%; stretches Ge–O"}, {"frequency_cm-1": 830, "symmetry": "Au", "allowed_in": "infrared", "gruneisen_parameter": 0.84, "slope_cm-1_per_GPa": 5.6, "kinetic_energy_and_motion": "O 97%; stretches Ge–O"}, {"frequency_cm-1": 832, "symmetry": "Ag", "allowed_in": "Raman", "gruneisen_parameter": 0.83, "slope_cm-1_per_GPa": 5.6, "kinetic_energy_and_motion": "O 89%; stretches Ge–O antisymmetrically"}, {"frequency_cm-1": 849, "symmetry": "Bg", "allowed_in": "Raman", "gruneisen_parameter": 0.83, "slope_cm-1_per_GPa": 5.7, "kinetic_energy_and_motion": "O 86%; stretches Ge–O antisymmetrically"}, {"frequency_cm-1": 853, "symmetry": "Ag", "allowed_in": "Raman", "gruneisen_parameter": 0.68, "slope_cm-1_per_GPa": 4.6, "kinetic_energy_and_motion": "O 97%; stretches Ge–O"}, {"frequency_cm-1": 855, "symmetry": "Bg", "allowed_in": "Raman", "gruneisen_parameter": 0.68, "slope_cm-1_per_GPa": 4.6, "kinetic_energy_and_motion": "O 94%; stretches Ge–O"}], "bulk_modulus_GPa": 125, "percent_change_of_axes_for_1_percent_of_volume": {"a": 0.13, "b": 0.38, "c": 0.41}}, "ground_state": {"method": "r²SCAN", "program": "dft", "energy_above_hull_meV_per_atom": 44, "magnetic_order": "none"}, "notes_on_the_results": {"notes": ["The lines at 117 and 167 cm⁻¹ move too unevenly on the two sides to have a single slope. Squeezing and stretching give Grüneisen parameters of 1.22 and −0.14 at 117 cm⁻¹; 2.00 and 1.01 at 167 cm⁻¹. Any other figure for such a line is the mean of the two sides', and counts as no value.", "The line at 67 cm⁻¹ would turn imaginary within the range of volume, so its slope holds only close to the relaxed crystal.", "Its harmonic spectrum, by frozen waves, has a mode of 18i cm⁻¹ at q = (1/2, 1/2, 0), so the crystal may distort at 0 K, and all of this is for the undistorted structure.", "The remaining notes are on the crystal's structure and ground state.", "The crystal lies 44 meV per atom above another structure of this formula, one from the Materials Project in space group C2/c too but with its atoms arranged differently."]}, "run_times": {"this_property": ["r²SCAN relaxation in a fixed cell, 9 runs (32 atoms, 108 k-points): from 29 s (3 steps) to 47 s (5 steps) on 16 vCPUs (AMD EPYC), summing to 5.5 min.", "r²SCAN DFPT Γ-point phonons with their ground state, 3 runs (32 atoms, 30 k-points): 47 s to 2.9 min each on 16 vCPUs, summing to 5.3 min.", "Together these used 2.9 vCPU-hours."]}}